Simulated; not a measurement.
{"formula": "C3HO6Tb", "space_group": "Pnma", "property": "large polarons", "method": {"name": "r²SCAN+rVV10, by Fröhlich's model and Feynman's solution of it, from the band masses, the Born charges and the vibrations at Γ, with the response to a field in r²SCAN", "program": "our DFT code", "known_error": "In our tests on six simple semiconductors and halides, the electrons' coupling lay within 20% of the value that follows from measurements in five (listed by Devreese, arXiv:cond-mat/0004497) and was half of it in CuCl (whose measured phonon we took from memory), and holes, edges of d or f bands and compounds of Pb, Bi or Po weren't tested; none of those tests used our PAW files with 4f in the core."}, "notes": ["With 4f held in the core, the band edges are those of the other electrons, and the real crystal may have a 4f level between them.", "Masses are in electron masses, at the polar phonons' energy from each band edge, and α is the Fröhlich coupling. The model leaves out short-range forces, which can trap a carrier whatever its α.", "Here k is in the reciprocal vectors of the cell that is given.", "The remaining notes are on the crystal's structure and ground state.", "Tb is calculated as trivalent, with its 4f electrons held in the core, so their moment and levels are left out. Its PAW file is pslibrary's, regenerated with an added f projector that was set by agreement with VASP.", "Tb's filled 4f level can really lie above the anions' bands, and narrow the gap greatly.", "The gap in r²SCAN+rVV10 is usually too narrow, unless a real 4f level lies inside it."], "caution": "Some of these results are doubtful; see the notes after them.", "values": {"electron_frohlich_coupling": null, "electron_polaron_binding_meV": null, "electron_polaron_mass_m_e": null, "hole_frohlich_coupling": null, "hole_polaron_binding_meV": null, "hole_polaron_mass_m_e": null, "mean_longitudinal_polar_phonon_meV": null}, "structure": {"cell": {"a": 6.984, "b": 10.495, "c": 6.546}, "sites": [["Tb", "4c", 0.2017, 0.25, 0.1334], ["H", "4c", 0.2837, 0.25, 0.6192], ["C", "4c", 0.1281, 0.25, 0.6297], ["C", "8d", 0.0958, 0.5211, 0.9516], ["O", "4c", 0.0348, 0.25, 0.4629], ["O", "4c", 0.0543, 0.25, 0.8029], ["O", "8d", 0.0877, 0.6238, 0.8506], ["O", "8d", 0.24, 0.0456, 0.9794]], "relaxed_in": "r²SCAN+rVV10", "starting_structure": "a measured one from the Crystallography Open Database"}, "ground_state": {"method": "r²SCAN+rVV10", "program": "our DFT code", "energy_above_hull_meV_per_atom": 73, "magnetic_order_without_4f_moments": "none"}, "notes_on_the_results": {"notes": ["A vibration at Γ is too near zero to tell whether the crystal would distort. It lies at 40i cm⁻¹, and its kinetic energy is 54% O, 32% C and 14% H.", "ε∞ is 2.90. What follows is for the undistorted crystal, and leaves out any vibration that stays imaginary with the long wave's own field. By the others, 1/ε∞ − 1/ε₀, as a mean over directions, is 0.189. The longitudinal polar modes that screen most lie between 25 and 213 meV. One mean stands for them only roughly. Of all this, only ε∞ counts as a value.", "Electrons, at Γ: the conductivity mass is 4.6, and α uses ⟨√m⟩² = 5.3. Summed over the polar modes, α is 7.61, and with a mean phonon of 50 meV the length √(ħ/2mω) is 3.8 Å. The polaron is bound by 453 meV, and its mass is 320. With the band's anisotropy, the coupling is taken to add to the polaron's mass as α = 9.16 would in a round band. By direction and band, the masses run from about 2.4 to 10 or more, so one mass stands for them only roughly. The polaron's binding and mass are unsure, since so strongly coupled a carrier may well trap itself and hop, which a large polaron's model doesn't describe. None of these numbers for the electrons counts as a value, since the crystal may distort.", "Holes, at the zone-boundary point k = (0, 0.5, 0.5): the conductivity mass is 2.2, and α uses ⟨√m⟩² = 3.5, over 2 bands. Summed over the polar modes, α is 6.40, and with a mean phonon of 50 meV the length √(ħ/2mω) is 4.7 Å. The polaron is bound by 366 meV, and its mass is 130. With the band's anisotropy, the coupling is taken to add to the polaron's mass as α = 8.88 would in a round band. The bands' mixing, which is left out, would make the polaron heavier. By direction and band, the masses run from about 1.0 to 23 or more, so one mass stands for them only roughly. The polaron's binding and mass are unsure, since so strongly coupled a carrier may well trap itself and hop, which a large polaron's model doesn't describe. None of these numbers for the holes counts as a value, since the crystal may distort."]}, "run_times": {"this_property": ["Our DFT code, r²SCAN+rVV10 finite-difference Γ-point phonons with their ground state (44 atoms, 24 k-points): 48 min on 16 vCPUs (Intel Xeon).", "Our DFT code, r²SCAN DFPT permittivity and Born charges with their ground state (44 atoms, 24 k-points): 4.0 min on 16 vCPUs (Intel Xeon).", "Our DFT code, r²SCAN+rVV10 single point with band energies, 2 runs (44 atoms, 24 k-points, bands at 56 k-points): 15 to 35 s each on 16 vCPUs.", "Together these used 14 vCPU-hours."]}}